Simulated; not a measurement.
{"formula": "C14H24FeKN8", "space_group": "I4/m", "property": "Bader charges", "method": {"name": "r²SCAN+rVV10, with Bader's analysis of the density", "program": "our DFT code", "known_error": "In our tests on over 100 crystals, our DFT code's and VASP's mean charges of an element differed by 0.01 e in the median, and by about 0.3 e at most, in perchlorates, where our DFT code's match a calculation with all the electrons."}, "notes": ["Sites are numbered by element in the order of the structure's list, and are given only where an element's atoms differ by 0.05 e or more.", "A Bader charge is not an oxidation state: in a salt it's usually smaller, and in an alloy it also counts how the atoms share the space.", "Our own script averages the atoms' charges, and gives any maximum of the density on a bond between two like atoms of a non-metal or metalloid to those atoms.", "The remaining notes are on the crystal's structure and ground state.", "Without a U, the gap in r²SCAN+rVV10 of a compound with moments on an open d shell can be several times too narrow.", "r²SCAN+rVV10 can choose the wrong magnetic order, or give one to a crystal that really has none."], "caution": "The crystal's structure or ground state is in some doubt; see the notes after the results.", "structure": {"cell": {"a": 8.65, "c": 11.975}, "sites": [["K", "2a", 0, 0, 0], ["Fe", "2b", 0, 0, 0.5], ["C", "4e", 0, 0, 0.3386], ["C", "8h", 0.3206, 0.3683, 0], ["C", "16i", 0.0818, 0.614, 0.1779], ["N", "4d", 0, 0.5, 0.25], ["N", "4e", 0, 0, 0.2413], ["N", "8h", 0.214, 0.2855, 0], ["H", "16i", -0.0028, 0.6682, 0.1232], ["H", "16i", 0.0523, 0.3324, 0.3707], ["H", "16i", 0.1358, 0.7, 0.2314]], "relaxed_in": "r²SCAN+rVV10", "starting_structure": "a measured one from the Crystallography Open Database"}, "values": {"mean_charges_e": {"K": 0.91, "Fe": 1.22, "C": 0.48, "N": -1.35, "H": 0.08}, "charges_of_unlike_sites_e": {"C1": 0.8, "C2": 0.8, "C3": 0.25, "N1": -1.08, "N2": -1.43, "N3": -1.45}, "mean_basin_volumes_Å3": {"K": 22.5, "Fe": 7.8, "C": 9.4, "N": 18.3, "H": 5.8}}, "ground_state": {"method": "r²SCAN+rVV10", "program": "our DFT code", "energy_above_hull_meV_per_atom": 189, "magnetic_order": "ferromagnetic", "kind_of_order_is_decided_in_this_method": false}, "notes_on_the_results": {"notes": ["The remaining notes are on the crystal's structure and ground state.", "Its volume ends 6% smaller than in the measured structure from which it began.", "The magnetic order is undecided, since the lowest states are too close to rank with confidence. The spins lie 8.6 Å or more apart and hardly couple, so they would be paramagnetic at all but the lowest temperatures.", "A distortion to a lower symmetry shifts atoms by up to 0.05 Å, which is averaged out in the structure that is given."]}, "run_times": {"this_property": ["Our DFT code, r²SCAN+rVV10 single point with Bader charges (48 atoms, 96 k-points, spin-polarised): 78 s on 16 vCPUs (AMD EPYC)."]}}